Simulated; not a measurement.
{"formula": "Na2AuBi", "space_group": "Cmcm", "property": "relaxed structure and formation energy", "method": {"name": "r²SCAN+rVV10", "program": "our DFT code", "known_error": "On compounds with a large volume per atom in our tests, it missed measured formation enthalpies by 0.06 eV per atom and volumes by 1.7% on average. Its competing phases and elements may have used one too. Put on one zero, their energies agreed within 0.13 meV per atom in nine of ten, but about one magnetic run in fifty ended in another state."}, "notes": ["A learned potential took the relaxation's first steps, and DFT finished it. No distortion of lower symmetry was looked for, except any that an order of spins or orbitals brings, so the crystal may be unstable against one.", "The values with spin–orbit coupling rest on a further run, with no atom moved. All the others leave it out. In our tests on six compounds, our DFT code and VASP differed by 0.01 eV per atom on average in the coupling's effect on the formation energy.", "The hull is built from a list of measured and predicted phases of these elements, in the same method. Most of those were relaxed by a learned potential and then loosely by DFT, which in a few left the potential's cell as it was.", "In our tests the cohesive energies of 22 transition metals missed by 0.4 eV per atom on average, and a compound carries its elements' errors in proportion.", "Without spin–orbit coupling, which lowers free atoms of Tl, Pb, Bi and Po, the cohesive energy is too high.", "The formation energy is relative to bcc Na, fcc Au and rhombohedral Bi.", "Its two gaps alone don't show whether spin–orbit coupling has inverted the bands.", "Without spin–orbit coupling, the gap in r²SCAN+rVV10 of a compound of Pb, Bi or Po can be far wider than the real one, as it is in PbTe and Bi₂Te₃.", "With spin–orbit coupling a gap in r²SCAN+rVV10 is usually too narrow, unless the bands are inverted, so it needn't be nearer the real one than the gap without."], "caution": "Some of these results are doubtful; see the notes after them.", "values": {"formation_energy_eV_per_atom": -0.414, "energy_above_hull_meV_per_atom": 0, "cohesive_energy_eV_per_atom": 2.57, "band_gap_eV": 0.49, "gap_is_direct": false, "least_direct_gap_eV": 0.58, "density_g_per_cm3": 7.21, "volume_Å3_per_atom": 26.01, "magnetic_order": "none", "formation_energy_with_spin_orbit_eV_per_atom": -0.396, "band_gap_with_spin_orbit_eV": 0.24, "least_direct_gap_with_spin_orbit_eV": 0.3, "dimensions_of_bonding": 3, "is_polar": false, "nearest_neighbours_Å": {"Au–Bi": 2.77, "Na–Bi": 3.17}, "neighbours": {"Na": "4 Bi (1 at 3.17, 1 at 3.26 and 2 at 3.36 Å), 4 Au (2 at 3.34 and 2 at 3.58 Å) and 7 Na (3 at 3.36 to 3.40 and 4 at 3.94 to 4.04 Å)", "Au": "2 Bi at 2.77 Å, 2 Au at 2.91 Å and 8 Na (4 at 3.34 and 4 at 3.58 Å)", "Bi": "2 Au at 2.77 Å (63° apart) and 8 Na (2 at 3.17, 2 at 3.26 and 4 at 3.36 Å)"}, "lowest_mixture_of_other_formulas": [{"formula": "NaAu2", "space_group": "Fd-3m", "share_of_atoms": 0.375, "formation_energy_eV_per_atom": -0.334, "structure_is_from": "the Materials Project"}, {"formula": "NaBi", "space_group": "P4/mmm", "share_of_atoms": 0.375, "formation_energy_eV_per_atom": -0.387, "structure_is_from": "the Materials Project"}, {"formula": "Na3Bi", "space_group": "P6_3/mmc", "share_of_atoms": 0.25, "formation_energy_eV_per_atom": -0.495, "structure_is_from": "the Materials Project"}], "energy_above_that_mixture_meV_per_atom": -20}, "structure": {"cell": {"a": 9.35, "b": 7.644, "c": 5.822}, "sites": [["Na", "8g", 0.1798, 0.3265, 0.25], ["Au", "4a", 0, 0, 0], ["Bi", "4c", 0, 0.6913, 0.25]], "relaxed_in": "r²SCAN+rVV10", "before_relaxation": {"source": "a calculated one from the Materials Project", "space_group": "Cmcm", "cell": {"a": 9.446, "b": 7.593, "c": 6.002}, "sites": [["Na", "8g", 0.1779, 0.3213, 0.25], ["Au", "4a", 0, 0, 0], ["Bi", "4c", 0, 0.693, 0.25]]}}, "notes_on_the_results": {"notes": ["With a gap as narrow as this crystal's, r²SCAN+rVV10 can put the wrong valley lowest, as it does in Ge.", "Learned potentials relaxed some other structures of this formula and put them higher, and DFT didn't calculate them, so one may still be lower. The nearest is in space group F-43m, and is estimated to lie about 55 meV per atom higher.", "The relaxed crystal is itself among the listed phases, one from the Materials Project, and the Materials Project or the COD lists a sample in its space group.", "No moments survive from a start with parallel spins.", "The band gap is indirect, from a point near k = (0, 0.51, 0) to a point near k = (0, 0.11, 0). The least direct gap lies at the zone-boundary point k = (1, 0, 0). Here k is in the reciprocal axes of the conventional cell."]}, "run_times": {"relaxation_and_ground_state": ["Our DFT code, r²SCAN+rVV10 single point, 4 runs (8 atoms): from 7 s (72 k-points) to 18 s (180 k-points) on 4 vCPUs, summing to 56 s.", "Our DFT code, r²SCAN+rVV10 relaxation, 2 runs (8 atoms): 7 s (105 k-points, 6 steps) and 9 s (180 k-points, 5 steps) on 16 vCPUs (AMD EPYC).", "Our DFT code, r²SCAN+rVV10 single point with band energies, 2 runs (8 atoms, 120 k-points): 8 s (bands at 77 k-points) and 9 s (bands at 119 k-points) on 16 vCPUs (AMD EPYC).", "Our DFT code, r²SCAN+rVV10 single point with band energies, 2 runs (8 atoms, 120 k-points): 8 s (bands at 10 k-points) and 19 s (bands at 45 k-points) on 4 vCPUs.", "Our DFT code, r²SCAN+rVV10+SOC single point with band energies, 2 runs (8 atoms, 72 k-points): 9 s (bands at 13 k-points) and 9 s (with a search for the band edges over many further k-points) on 16 vCPUs (AMD EPYC).", "Together these used 19 vCPU-minutes."]}}